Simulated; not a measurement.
{"formula": "La3RhSn5", "space_group": "P-62m", "property": "plasma frequency and Fermi velocity", "method": {"name": "r²SCAN", "program": "The DFT code and BoltzTraP2 26.3.1", "known_error": "In our tests on 28 metals, its plasma frequencies missed the measured ones by 13% in the median and were mostly too high, most of all in the magnets Fe and FeSn, at 1.7 and 2.6 times the measured."}, "notes": ["BoltzTraP2 interpolated the bands from 495 irreducible k-points. The sums over the Fermi surface are at 300 K, without spin–orbit coupling. The plasma frequency is Drude's, unscreened. All electrons are taken to have one mean free path λ, which isn't calculated. Correlations that make electrons heavier are left out."], "values": {"plasma_frequency_eV": 3.32, "rms_fermi_velocity_1e5_m_per_s": 3.89, "resistivity_times_mean_free_path_1e-16_ohm_m2": 19.3, "lowest_plasma_frequency_eV": 2.92, "highest_plasma_frequency_eV": 3.5, "resistivity_times_mean_free_path_along_best_axis_1e-16_ohm_m2": 17.9, "resistivity_times_mean_free_path_along_worst_axis_1e-16_ohm_m2": 22.6}, "structure": {"cell": {"a": 7.927, "c": 4.55}, "sites": [["La", "3f", 0.3825, 0, 0], ["Rh", "1a", 0, 0, 0], ["Sn", "2d", "1/3", "2/3", 0.5], ["Sn", "3g", 0.7719, 0, 0.5]], "relaxed_in": "r²SCAN", "starting_structure": "a calculated one from the Alexandria database"}, "ground_state": {"method": "r²SCAN", "program": "dft", "energy_above_hull_meV_per_atom": 70, "magnetic_order": "none"}, "notes_on_the_results": {"notes": ["The plasma frequency is 3.50 eV in the ab plane and 2.92 along c, with a root mean square of 3.32. On their own k-mesh, these sums have 0.77 states per eV and atom at the Fermi level.", "The resistivity times λ is 17.9 × 10⁻¹⁶ Ω m² in the ab plane and 22.6 along c, with a harmonic mean of 19.3."]}, "run_times": {"this_property": ["r²SCAN single point with band energies (9 atoms, 225 k-points, bands at 42 k-points): 31 s on 4 vCPUs (AMD EPYC).", "r²SCAN single point with band energies, 6 runs (9 atoms, 225 k-points): from 15 s (bands at 96 k-points) to 31 s (bands at 495 k-points) on 16 vCPUs (AMD EPYC), summing to 2.4 min.", "BoltzTraP2, band interpolation and Boltzmann transport, 4 runs (9 atoms, 5 bands): from 3 s (209 irreducible k-points) to 6 s (495 irreducible k-points) on 4 vCPUs (AMD EPYC), summing to 17 s.", "Together these used 41 vCPU-minutes."]}}